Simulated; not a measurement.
{"formula": "ScPtCu2", "space_group": "Pmmn", "property": "Bader charges", "method": {"name": "r²SCAN, with Bader's analysis of the density", "program": "our DFT code", "known_error": "In our tests on over 100 crystals, our DFT code's and VASP's mean charges of an element differed by 0.01 e in the median, and by about 0.3 e at most, in perchlorates, where our DFT code's match a calculation with all the electrons."}, "notes": ["A Bader charge is not an oxidation state: in a salt it's usually smaller, and in an alloy it also counts how the atoms share the space.", "Our own script averages the atoms' charges, and gives any maximum of the density on a bond between two like atoms of a non-metal or metalloid to those atoms.", "Electrons between the atoms, as in an electride, count as an atom's unless the density has a maximum there.", "The values leave out spin–orbit coupling."], "caution": "The crystal's structure or ground state is in some doubt; see the notes after the results.", "values": {"mean_charges_e": {"Sc": 1.63, "Pt": -1.31, "Cu": -0.16}, "mean_basin_volumes_Å3": {"Sc": 9.8, "Pt": 21.6, "Cu": 13.5}}, "structure": {"origin_choice": 2, "cell": {"a": 4.513, "b": 5.318, "c": 4.858}, "sites": [["Sc", "2a", 0.25, 0.25, 0.1414], ["Pt", "2b", 0.25, 0.75, 0.1854], ["Cu", "4e", 0.25, 0.5026, 0.6501]], "relaxed_in": "r²SCAN", "starting_structure": "a calculated one from the Open Quantum Materials Database"}, "ground_state": {"method": "r²SCAN", "program": "our DFT code", "energy_above_hull_meV_per_atom": 47, "magnetic_order": "none"}, "notes_on_the_results": {"notes": ["The remaining notes are on the crystal's structure and ground state.", "Another structure of this formula, one from Alexandria in space group I4/mmm, lies 7 meV per atom below the crystal."]}, "run_times": {"this_property": ["Our DFT code, r²SCAN single point with Bader charges (8 atoms, 784 k-points): 35 s on 4 vCPUs (AMD EPYC)."]}}